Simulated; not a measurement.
{"formula": "Ti13Ni2", "space_group": "P-1", "property": "orbital make-up of the electronic states", "method": {"name": "r²SCAN, with Löwdin's projections of the states", "program": "our DFT code", "known_error": "In our tests on 61 crystals, our DFT code and VASP agreed within 0.05 eV on a centre and 1 point on a share nine times in ten, but another choice of orbitals often changes a share by 10 to 60% of itself, and typically moves a centre by 0.1 eV, or by 0.3 for an early metal's d and 0.7 for a metal's p."}, "notes": ["Our DFT code projects the states on free atoms' orbitals, made orthogonal by Löwdin's method, and our own script averages over energy, so counts and shares are approximate.", "A shell's centre is the mean energy of the middle 80% of its filled states, over all its element's atoms, and its marks are the means around their 10% and 90% points. Its count includes its share of the bonds, so a formally empty shell has one too.", "Energies are from the Fermi level, and states are counted down to −12 eV, or −17 for Ti 3d. A shell may have gaps between its marks, so its centre is a mean and needn't be a level. Weight in a distant band can pull a mark far out, and the centre too.", "Densities of states are of both spins, and are converged to about 5%, except beside narrow peaks and in dips. Those at the Fermi level are averaged over about 0.1 eV, so beside a steep edge they take in its tail.", "The rest of the states lies in shells that aren't named, such as most elements' outer s, or in no orbital, as between the atoms. Most metals' empty p shells aren't projected on, so their neighbours' counts and shares take in part of that weight."], "structure": {"cell": {"a": 5.367, "b": 7.06, "c": 7.112, "alpha": 66.04, "beta": 80.47, "gamma": 83.85}, "sites": [["Ti", "1a", 0, 0, 0], ["Ti", "2i", 0.1119, 0.4738, 0.7173], ["Ti", "2i", 0.1921, 0.2404, 0.1502], ["Ti", "2i", 0.2543, 0.945, 0.5897], ["Ti", "2i", 0.3002, 0.6564, 0.9757], ["Ti", "2i", 0.4029, 0.3941, 0.3899], ["Ti", "2i", 0.5026, 0.1415, 0.7906], ["Ni", "2i", 0.0586, 0.7846, 0.3827]], "relaxed_in": "r²SCAN", "starting_structure": "a calculated one from the Alexandria database"}, "values": {"filled_shells": {"Ti 3d": {"electrons_per_atom": 3.0, "centre_eV": -1.38, "lower_mark_eV": -3.0, "upper_mark_eV": -0.3}, "Ni 3d": {"electrons_per_atom": 8.8, "centre_eV": -2.69, "lower_mark_eV": -3.2, "upper_mark_eV": -1.5}}, "states_at_the_fermi_level_per_eV_per_atom": 1.03, "mean_states_per_eV_per_atom_in_ranges_from_the_fermi_level": {"−1.5 to 0 eV": 1.23, "−0.3 to 0 eV": 1.12, "0 to 0.3 eV": 1.1, "0 to 1.5 eV": 1.41}, "shares_at_the_fermi_level_percent": {"Ti 3d": 80, "Ni 3d": 6, "the rest": 14}, "states_at_the_fermi_level_per_eV_per_atom_of_its_element": {"Ti 3d": 0.95, "Ni 3d": 0.43}}, "ground_state": {"method": "r²SCAN", "program": "our DFT code", "energy_above_hull_meV_per_atom": 41, "magnetic_order": "none"}, "notes_on_the_results": {"notes": ["Within 1.5 eV of the Fermi level the density of states, per eV and atom and averaged over about 0.1 eV, is highest (1.73) at +0.80 eV. Within 1.5 eV of the Fermi level it is lowest (1.01) at +0.05 eV."]}, "run_times": {"this_property": ["Our DFT code, r²SCAN single point with density of states (15 atoms, 252 k-points, 1,300-point k-mesh for the density of states): 2.0 min on 16 vCPUs (AMD EPYC)."]}}